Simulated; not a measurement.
{"formula": "Sr2GeS4", "space_group": "P2_1/m", "property": "relaxed structure and formation energy", "method": {"name": "r²SCAN+rVV10", "program": "dft", "known_error": "On compounds with a large volume per atom in our tests, it missed measured formation enthalpies by 0.06 eV per atom and volumes by 1.7% on average. Its competing phases and elements may have used one too. Put on one zero, their energies agreed within 0.13 meV per atom in nine of ten, but about one magnetic run in fifty ended in another state."}, "notes": ["A learned potential took the relaxation's first steps, and DFT finished it. No distortion of lower symmetry was looked for, except any that an order of spins or orbitals brings, so the crystal may be unstable against one.", "The hull is built from a list of measured and predicted phases of these elements, in the same method. Most of those were relaxed by a learned potential and then loosely by DFT, which in a few left the potential's cell as it was.", "A label such as Sr1 counts that element's sites, in the structure's order.", "The gap in r²SCAN+rVV10 is typically 20 to 30% too narrow, by our tests."], "values": {"formation_energy_eV_per_atom": -1.655, "energy_above_hull_meV_per_atom": 0, "cohesive_energy_eV_per_atom": 4.55, "band_gap_eV": 2.76, "gap_is_direct": false, "least_direct_gap_eV": 2.81, "density_g_per_cm3": 3.59, "volume_Å3_per_atom": 24.83, "magnetic_order": "none", "dimensions_of_bonding": 3, "is_polar": false, "nearest_neighbours_Å": {"Ge–S": 2.2, "Sr–S": 2.97}, "neighbours": {"Sr1": "8 S (6 at 2.97 to 3.11 and 2 at 3.53 Å) and 2 Ge at 3.52 and 3.56 Å [1 more S at 3.96 Å]", "Sr2": "8 S at 3.00 to 3.47 Å", "Ge": "4 S (2 at 2.20 and 2 at 2.21 Å) [GeS₄ tetrahedron, angles 101 to 116°]", "S1": "1 Ge at 2.21 Å and 4 Sr (1 at 2.97, 1 at 3.00 and 2 at 3.47 Å)", "S2": "1 Ge at 2.21 Å and 4 Sr (1 at 3.03, 1 at 3.07 and 2 at 3.53 Å)", "S3": "1 Ge at 2.20 Å and 4 Sr (1 at 3.01, 1 at 3.05 and 2 at 3.11 Å)"}, "lowest_mixture_of_other_formulas": [{"formula": "SrGe2S5", "space_group": "Fd-3m", "share_of_atoms": 0.571, "formation_energy_eV_per_atom": -0.945, "structure_is_by_analogy": true}, {"formula": "SrS", "space_group": "Fm-3m", "share_of_atoms": 0.429, "formation_energy_eV_per_atom": -2.489, "structure_is_from": "the Materials Project"}], "energy_above_that_mixture_meV_per_atom": -48}, "measured": ["Measured: density 3.56 g/cm³ (monoclinic, calculated from X-ray cell).", "Measured: density 3.51 g/cm³ (monoclinic)."], "structure": {"cell": {"a": 6.69, "b": 6.666, "c": 8.205, "beta": 108.2}, "sites": [["Sr", "2e", 0.2213, 0.25, 0.0534], ["Sr", "2e", 0.2671, 0.25, 0.5676], ["Ge", "2e", 0.7745, 0.25, 0.2002], ["S", "2e", 0.5814, 0.25, 0.375], ["S", "2e", 0.5991, 0.25, 0.9236], ["S", "4f", 0.0048, 0.0048, 0.7395]], "relaxed_in": "r²SCAN+rVV10", "before_relaxation": {"source": "a calculated one from the Materials Project", "space_group": "P2_1/m", "cell": {"a": 6.741, "b": 6.733, "c": 8.25, "beta": 108.08}, "sites": [["Sr", "2e", 0.2218, 0.25, 0.0533], ["Sr", "2e", 0.2646, 0.25, 0.5667], ["Ge", "2e", 0.7723, 0.25, 0.1992], ["S", "2e", 0.5808, 0.25, 0.3737], ["S", "2e", 0.5976, 0.25, 0.9246], ["S", "4f", 0.0084, 0.0026, 0.7411]]}}, "notes_on_the_results": {"notes": ["Through its 8 S, Sr1 shares faces with 2 Sr, edges with 6 Sr and 4 Ge, and corners with 6 Sr. Through its 8 S, Sr2 shares faces with 2 Sr, edges with 6 Sr and 3 Ge, and corners with 6 Sr and 2 Ge. Through its 4 S, Ge shares edges with 7 Sr, and corners with 2 Sr.", "The formation energy is relative to fcc Sr (ferromagnetic in r²SCAN+rVV10, unlike the real metal; the moments lower that metal by about 8 meV per Sr atom), diamond Ge and orthorhombic S₈.", "Another structure of this formula, one built by analogy with a form of Sr₂SnS₄, in space group Ama2, lies 2 meV per atom above the crystal, which counts as a tie, and its volume is about 2% larger.", "The relaxed crystal is itself among the listed phases, one from the Materials Project, and the Materials Project or the COD lists a sample in its space group.", "No moments survive from a start with parallel spins.", "The band gap is indirect, from Γ to the zone-boundary point k = (0.5, 0, 0). The least direct gap lies at Γ. Here k is in the reciprocal axes of the conventional cell."]}, "run_times": {"relaxation_and_ground_state": ["r²SCAN+rVV10 single point (14 atoms, 24 k-points, spin-polarised): 26 s on 4 vCPUs (Intel Xeon).", "r²SCAN+rVV10 single point (14 atoms, 120 k-points): 9 s on 16 vCPUs (AMD EPYC).", "r²SCAN+rVV10 relaxation (14 atoms, 24 k-points, 6 steps): 9 s on 16 vCPUs (AMD EPYC).", "r²SCAN+rVV10 single point with band energies (14 atoms, 24 k-points, bands at 75 k-points): 10 s on 16 vCPUs (AMD EPYC).", "r²SCAN+rVV10 single point with band energies (14 atoms, 24 k-points, bands at 21 k-points): 14 s on 4 vCPUs (AMD EPYC).", "Together these used 10 vCPU-minutes."]}}